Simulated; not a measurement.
{"formula": "NiFe2O4", "space_group": "Imma", "property": "each d shell's own U and V, and the gap and moments with them", "method": {"name": "linear response for U and V, starting from the crystal as relaxed in r²SCAN+U (U = 2.4 eV on Ni and 2.5 eV on Fe)", "program": "dft", "settings": {"element": "Fe"}, "run_in": "PBEsol+U+V", "as_run": ["The DFT code calculated U and V by linear response in PBEsol, in the ground state's magnetic order and with no atom moved, and repeated that until they were self-consistent."], "by_quantity": ["band gap, spin moment of Fe: PBEsol with its own U and V"], "in_general": "U, the repulsion within a d shell, and V, that with the ligands' p shells, come from their occupations' response to shifted levels, self-consistently in PBEsol, on the ground state's structure and magnetic order. A U belongs to its functional and orbitals, here the 2+ ions'. Gaps missed measured ones by 0.7 eV on average. A 3d oxide's valence top can be falsely O p, as in LiCoO₂. The DFT code calculates the states, their responses and each U and V. Our own scripts take means, gaps and orbitals' shares from its outputs, and the middle of any V that it gives only as a range.", "caveats": ["U and V are calculated, but the orbitals on which they act were chosen here partly for giving gaps nearer to some measured ones, perhaps including this crystal's.", "The real crystal is a cubic inverse spinel, with Ni and Fe mixed on the octahedral sites. This is an ordered model of it, in Imma, whose a and b axes lie at 45° to the cube's."]}, "notes": ["The DFT code calculated U and V by linear response in PBEsol, in the ground state's magnetic order and with no atom moved, and repeated that until they were self-consistent."], "values": {"mean_U_by_linear_response_in_eV": 6.12, "mean_V_to_the_ligands_by_linear_response_in_eV": 1.1, "band_gap_by_PBEsol+U+V_in_eV": 2.28, "largest_moment_of_an_atom_by_PBEsol+U+V_in_μB": 3.9, "d_share_of_the_valence-band_top_by_PBEsol+U+V_in_%": 14}, "structure": {"cell": {"a": 5.931, "b": 5.904, "c": 8.333}, "sites": [["Ni", "4a", 0, 0, 0], ["Fe", "4c", 0.25, 0.25, 0.25], ["Fe", "4e", 0, 0.25, 0.6211], ["O", "8h", 0, 0.0145, 0.2481], ["O", "8i", 0.2411, 0.25, 0.0095]], "relaxed_in": "r²SCAN+U (U = 2.4 eV on Ni and 2.5 eV on Fe)", "starting_structure": "a calculated one from the Materials Project"}, "notes_on_the_results": {"notes": ["U: Fe1 5.94, Fe2 6.30 and Ni 8.04 eV. V: Fe–O 1.38 eV at 1.88 Å and 0.92 eV at 2.03 Å, with 0.95 to 1.33 eV at lengths between; Ni–O 0.93 eV at 2.06 Å.", "Raising the d levels of one Fe atom drives electrons out of its shell at 0.209 per eV with the potential held, and at 0.0963 once the other electrons have responded, on average over the Fe atoms. U is roughly the difference of those two rates' reciprocals.", "Occupations of the natural d orbitals, out of 1: Fe1, 5.76 electrons, majority 1.00 × 5 and minority 0.28 × 2, 0.07 × 3; Fe2, 5.86 electrons, majority 0.99 × 5 and minority 0.21 × 3, 0.13 × 2; Ni, 8.24 electrons, majority 0.99 × 5 and minority 0.99 × 3, 0.14 × 2.", "Band gap: U and V give 2.28 eV, the same U alone gives 2.08 eV, and plain PBEsol gives none.", "Moments within atomic spheres, with U and V, with the same U alone and with neither, in turn: Fe1 3.90, 3.96 and 3.49; Fe2 3.67, 3.76 and 3.17; Ni 1.66, 1.70 and 1.36 μB.", "Within 0.3 eV of the k-mesh's band edges, the valence band is 85% O p, 7% Ni d and 7% Fe d, and the conduction band 92% Fe d and 3% O p. Here d is counted on the 2+ ions' orbitals. So large a U sinks the filled d levels too far: the top came out mostly O p even in oxides whose real top is a 3d shell's, such as LiCoO₂, so this can't show whether the real top is d or p.", "The valence band's top has the majority spin, by 0.57 eV, and the conduction band's bottom has the minority spin, by 0.77 eV."]}, "run_times": {"this_calculation": ["PBEsol+U+V self-consistent Hubbard parameters by DFPT with ground states and bands (14 atoms, 2×2×2 k-mesh, 4-point q-mesh, spin-polarised): 3.6 min on 16 vCPUs (Intel Xeon)."]}}